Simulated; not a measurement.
{"material": "amorphous Al₆₁Ti₂₉La₁₀ oxide", "family": "amorphous high-κ oxides", "design": {"base": "Al", "second": "La", "second_percent": 10, "third": "Ti", "third_percent": 29, "fourth": null, "fourth_percent": 0, "nitrogen": 0}, "nominal_atomic_percent": {"Al": 23.06, "La": 3.78, "O": 62.19, "Ti": 10.96}, "method": "One cell of this glass, which learned potentials quenched from the melt and DFT then relaxed. One cell's values scatter about the glass's. Springs kept the hot anions from pairing. So fast a quench leaves more disorder than a real glass has, and the composition may really crystallise or unmix. VASP then calculated the cells in r²SCAN+rVV10 at one k-point, without spin. A cell counts as relaxed if no force is over 0.15 eV/Å. A learned potential proposes how the ions follow a strain or a field, and directions in which it slides are pinned. That can leave one cell's modulus a fifth too high. The moduli are Voigt's averages, an upper bound. Neighbours are counted within 1.32 times the cation's usual distance to its three nearest anions, and their means are over the cations. The mean bond length averages each kind of bond's median. The formation energy is from the elements' crystals and molecules, whose runs had their own cutoff and k-meshes, with no correction. The electrons' responses are plain r²SCAN's. The spectrum is of independent electrons on a finer mesh, with the empty bands raised by HSE06's shift. Tauc's line is fitted where α is 30,000 to 200,000 per cm, and no gap is given where it ends well below the cells' lowest transitions. The index is at 633 nm, from ε∞ in a finite field, with that spectrum's dispersion.", "check_against_measurements": {"summary": "Against measurements on dense films and bulk glasses of oxides and oxynitrides, this method's mean error, and its root-mean-square error in a change, were: density 1% low and 5% (45 cases); Young's modulus 18% low and 21% (29 cases); index 1% high and 3% (34 cases); dielectric constant κ 3% low and 37% (76 cases); Tauc gap 13% low and 23% (31 cases, and 1 with no value). Over amorphous materials of all sorts, they were 1% high and 2% for 50 bond lengths, and 1% high and 13% for 53 coordination numbers. No formation energy or thermal conductivity was compared.", "properties": {"density": {"bar": "met", "least_change_taken_as_resolved": "12%"}, "Young's modulus": {"bar": "missed, with an error in a change of 21% (23% among films), against a bar of 11% and 64% for predicting no change", "least_change_taken_as_resolved": "26%"}, "refractive index": {"bar": "missed, with an error in a change of 4.1% among films, against a bar of 3.5% and 19% for predicting no change", "least_change_taken_as_resolved": "7%"}, "dielectric constant κ": {"bar": "missed, with an error in a change of 37% (45% among films), against a bar of 15% and 90% for predicting no change", "least_change_taken_as_resolved": "57%"}, "Tauc gap": {"bar": "missed, with an error in a change of 23%, against a bar of 9% and 39% for predicting no change", "least_change_taken_as_resolved": "26%"}, "mean bond length": {"bar": "missed, with an error in a change of 2.7% among films, against a bar of 2% and 22% for predicting no change", "least_change_taken_as_resolved": "4%"}, "mean coordination number": {"bar": "missed, with an error in a change of 13% (15% among films), against a bar of 10% and 69% for predicting no change", "least_change_taken_as_resolved": "17%"}}}, "atoms_in_the_cell": {"Al": 24, "La": 4, "O": 64, "Ti": 11}, "density_g_per_cm3": 4.025, "youngs_modulus_gpa": 143.444, "mean_coordination": 5.308, "mean_bond_length_angstrom": 1.96, "formation_energy_ev_per_atom": -3.33, "static_dielectric_constant": 14.881, "refractive_index": 1.972, "tauc_gap_ev": 4.445, "bulk_modulus_gpa": 118.383, "shear_modulus_gpa": 55.253, "electronic_dielectric_constant": 3.76, "hse06_gap_between_levels_at_gamma_ev": 4.425, "failures": [], "structure_from_the_learned_potential": {"cubic_cell_side_angstrom": 10.436, "positions_angstrom": {"Al": [[8.47, 1.083, 6.137], [0.003, 6.138, 7.295], [6.293, 4.705, 8.774], [10.195, 4.052, 2.613], [6.974, 2.828, 3.531], [2.402, 7.483, 5.841], [8.359, 2.587, 8.563], [7.368, 2.723, 0.715], [10.381, 4.207, 9.799], [5.654, 0.491, 4.414], [1.357, 1.345, 1.428], [0.666, 1.753, 4.373], [5.545, 9.23, 10.365], [0.047, 9.055, 2.092], [1.524, 7.741, 10.108], [8.533, 6.762, 3.431], [4.609, 1.554, 1.637], [5.116, 1.645, 9.18], [1.811, 2.435, 8.898], [0.462, 3.239, 6.612], [4.399, 6.443, 10.008], [1.918, 9.718, 3.94], [6.092, 2.755, 6.365], [2.676, 4.014, 1.08]], "La": [[5.378, 7.62, 4.461], [9.117, 10.085, 9.531], [8.448, 6.51, 0.084], [3.526, 3.905, 4.403]], "O": [[1.633, 1.236, 7.459], [10.399, 7.989, 0.637], [2.387, 0.935, 4.583], [9.639, 7.452, 6.418], [8.669, 3.713, 3.87], [5.631, 10.39, 8.941], [2.251, 7.261, 1.473], [1.53, 8.976, 5.611], [6.209, 5.876, 10.308], [7.294, 6.566, 2.226], [5.876, 2.889, 8.152], [0.84, 8.171, 3.423], [4.804, 7.749, 1.031], [10.031, 5.855, 3.14], [10.151, 3.026, 8.45], [4.929, 5.663, 3.325], [3.937, 5.092, 6.215], [8.174, 8.004, 8.693], [8.41, 1.734, 10.185], [8.899, 8.512, 3.294], [2.718, 9.163, 10.292], [4.673, 10.2, 5.657], [0.399, 2.298, 2.637], [1.682, 10.133, 2.081], [1.052, 1.081, 10.102], [1.935, 3.793, 7.649], [1.387, 3.29, 5.041], [3.503, 8.929, 3.478], [2.975, 2.296, 1.619], [5.103, 7.962, 9.052], [0.156, 0.011, 4.087], [1.596, 3.709, 10.196], [6.705, 3.865, 2.014], [4.574, 5.136, 8.719], [4.619, 10.292, 1.18], [6.314, 3.856, 4.936], [6.434, 9.648, 3.516], [6.474, 8.459, 6.488], [4.024, 7.72, 6.435], [7.536, 1.537, 2.328], [8.743, 9.814, 5.817], [9.611, 4.321, 0.948], [2.516, 6.44, 4.385], [9.941, 1.937, 5.739], [9.469, 10.343, 1.526], [1.659, 6.44, 6.987], [7.184, 9.346, 0.673], [5.162, 1.854, 3.321], [5.658, 2.187, 0.357], [6.935, 1.449, 5.223], [7.869, 3.206, 6.801], [4.078, 5.015, 0.902], [2.67, 6.567, 9.406], [7.706, 3.973, 9.611], [7.197, 5.709, 7.513], [7.746, 6.359, 4.971], [9.889, 4.757, 6.322], [4.331, 2.261, 6.13], [1.656, 4.613, 2.406], [3.336, 9.898, 7.647], [10.221, 5.791, 9.013], [8.248, 0.967, 7.832], [0.809, 8.926, 8.752], [3.398, 1.702, 9.231]], "Ti": [[8.168, 4.543, 5.502], [3.182, 0.861, 6.278], [10.008, 8.94, 5.039], [2.037, 10.23, 8.919], [5.784, 5.448, 1.786], [7.772, 10.108, 2.232], [1.476, 6.462, 2.939], [3.037, 5.27, 7.705], [3.429, 8.823, 1.64], [4.958, 8.942, 7.509], [7.811, 7.379, 7.068]]}}, "structure_relaxed_by_dft": {"cubic_cell_side_angstrom": 10.434, "positions_angstrom": {"Al": [[8.469, 1.075, 6.131], [0.009, 6.144, 7.302], [6.306, 4.703, 8.77], [10.187, 4.048, 2.635], [6.995, 2.848, 3.534], [2.409, 7.473, 5.853], [8.355, 2.569, 8.56], [7.375, 2.732, 0.717], [10.355, 4.188, 9.808], [5.661, 0.496, 4.416], [1.348, 1.338, 1.429], [0.669, 1.752, 4.382], [5.542, 9.224, 10.353], [0.029, 9.049, 2.109], [1.521, 7.741, 10.103], [8.532, 6.77, 3.43], [4.608, 1.555, 1.637], [5.112, 1.657, 9.178], [1.799, 2.433, 8.894], [0.452, 3.24, 6.616], [4.398, 6.442, 10.004], [1.931, 9.721, 3.947], [6.095, 2.76, 6.369], [2.668, 4.018, 1.074]], "La": [[5.384, 7.616, 4.462], [9.121, 10.069, 9.535], [8.46, 6.51, 0.094], [3.518, 3.909, 4.392]], "O": [[1.608, 1.227, 7.457], [10.394, 7.998, 0.638], [2.392, 0.935, 4.601], [9.65, 7.455, 6.414], [8.677, 3.724, 3.887], [5.605, 10.392, 8.927], [2.248, 7.265, 1.48], [1.536, 8.969, 5.611], [6.216, 5.875, 10.307], [7.285, 6.576, 2.233], [5.881, 2.892, 8.155], [0.843, 8.175, 3.436], [4.785, 7.756, 1.004], [10.026, 5.863, 3.136], [10.148, 3.017, 8.446], [4.938, 5.651, 3.327], [3.927, 5.093, 6.219], [8.174, 7.98, 8.686], [8.395, 1.721, 10.183], [8.905, 8.516, 3.269], [2.695, 9.173, 10.284], [4.69, 10.219, 5.678], [0.402, 2.295, 2.644], [1.685, 10.126, 2.086], [1.051, 1.074, 10.098], [1.929, 3.783, 7.64], [1.375, 3.299, 5.038], [3.51, 8.942, 3.475], [2.97, 2.293, 1.609], [5.099, 7.96, 9.035], [0.168, 0.009, 4.087], [1.58, 3.704, 10.196], [6.719, 3.872, 2.016], [4.588, 5.137, 8.716], [4.618, 10.291, 1.167], [6.332, 3.864, 4.945], [6.443, 9.653, 3.512], [6.48, 8.455, 6.491], [4.031, 7.729, 6.424], [7.548, 1.548, 2.338], [8.729, 9.809, 5.776], [9.601, 4.303, 0.964], [2.505, 6.431, 4.397], [9.943, 1.926, 5.746], [9.473, 10.355, 1.53], [1.667, 6.437, 7.003], [7.19, 9.334, 0.659], [5.163, 1.857, 3.322], [5.658, 2.188, 0.36], [6.934, 1.452, 5.23], [7.876, 3.193, 6.814], [4.08, 5.013, 0.903], [2.669, 6.56, 9.413], [7.716, 3.966, 9.609], [7.197, 5.676, 7.467], [7.75, 6.371, 4.967], [9.886, 4.764, 6.33], [4.336, 2.278, 6.129], [1.646, 4.613, 2.407], [3.313, 9.89, 7.63], [10.212, 5.774, 9.014], [8.254, 0.946, 7.828], [0.806, 8.896, 8.732], [3.395, 1.706, 9.19]], "Ti": [[8.152, 4.559, 5.536], [3.19, 0.877, 6.299], [10.025, 8.937, 5.04], [2.01, 10.224, 8.897], [5.792, 5.451, 1.783], [7.771, 10.116, 2.223], [1.473, 6.464, 2.94], [3.04, 5.262, 7.716], [3.415, 8.842, 1.632], [4.963, 8.961, 7.504], [7.814, 7.369, 7.057]]}}, "run_times": ["melt and quench on the learned potential PET-MAD-S 1.6 (with VASP's single points, to correct its pressure), 6 runs (98 to 103 atoms): 4,342 to 10,745 s each on 4 vCPUs (AMD EPYC, Intel Xeon).", "r²SCAN+rVV10 relaxation in VASP, 6 runs (98 to 103 atoms): 413 to 1,506 s each on 16 vCPUs (AMD EPYC, Intel Xeon).", "r²SCAN response to a field in VASP, 4 runs (98 to 103 atoms): 2,186 to 3,036 s each on 16 vCPUs (AMD EPYC).", "r²SCAN+rVV10 force constants in VASP, 4 runs (98 to 103 atoms): 530 to 1,063 s each on 16 vCPUs (AMD EPYC, Intel Xeon).", "r²SCAN+rVV10 elastic constants in VASP, 6 runs (98 to 103 atoms): 768 to 1,356 s each on 16 vCPUs (AMD EPYC, Intel Xeon).", "HSE06 levels in VASP, 4 runs (98 to 103 atoms): 171 to 311 s each on 16 vCPUs (AMD EPYC, Intel Xeon).", "r²SCAN optical spectrum in VASP, 4 runs (98 to 103 atoms): 472 to 875 s each on 16 vCPUs (AMD EPYC)."]}